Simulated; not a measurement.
{"formula": "SrHfN2", "space_group": "I-42d", "property": "Bader charges", "method": {"name": "r²SCAN, with Bader's analysis of the density", "program": "our DFT code", "known_error": "In our tests on over 100 crystals, our DFT code's and VASP's mean charges of an element differed by 0.01 e in the median, and by about 0.3 e at most, in perchlorates, where our DFT code's match a calculation with all the electrons."}, "notes": ["A Bader charge is not an oxidation state: in a salt it's usually smaller, and in an alloy it also counts how the atoms share the space.", "Our own script averages the atoms' charges, and gives any maximum of the density on a bond between two like atoms of a non-metal or metalloid to those atoms.", "The values leave out spin–orbit coupling.", "The remaining notes are on the crystal's structure and ground state.", "The gap in r²SCAN is typically 20 to 30% too narrow, by our tests."], "caution": "The crystal's structure or ground state is in some doubt; see the notes after the results.", "values": {"mean_charges_e": {"Sr": 1.49, "Hf": 2.25, "N": -1.87}, "mean_basin_volumes_Å3": {"Sr": 18.6, "Hf": 13.1, "N": 19.4}}, "structure": {"cell": {"a": 5.765, "c": 8.469}, "sites": [["Sr", "4a", 0, 0, 0], ["Hf", "4b", 0, 0, 0.5], ["N", "8d", 0.3242, 0.25, 0.125]], "relaxed_in": "r²SCAN", "starting_structure": "a calculated one from the Alexandria database"}, "ground_state": {"method": "r²SCAN", "program": "our DFT code", "energy_above_hull_meV_per_atom": 75, "magnetic_order": "none"}, "notes_on_the_results": {"notes": ["The remaining notes are on the crystal's structure and ground state.", "The crystal lies 75 meV per atom above another structure of this formula, one from the Materials Project in space group P4/nmm.", "Another structure of this formula, one from the Materials Project in space group R-3m, lies 57 meV per atom below the crystal."]}, "run_times": {"this_property": ["Our DFT code, r²SCAN single point with Bader charges (8 atoms, 7×7×7 k-mesh): 21 s on 4 vCPUs (Intel Xeon)."]}}